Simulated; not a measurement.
{"property": "capture of carriers at a defect's level", "host": "zinc-blende GaAs", "formula": "GaAs", "space_group": "F-43m", "defect": "N on a site of As next to an interstitial Li", "symbol": "N_As–Li_i", "level": "(0/-1)", "series": ["Capture at the levels of N_As–Li_i in zinc-blende GaAs", "Capture at the (0/-1) level of N_As in zinc-blende GaAs, alone and with a neighbouring defect", "Capture at the (0/-1) level of Li_i in zinc-blende GaAs, alone and with a neighbouring defect"], "method": "Every value is calculated by DFT, and not measured, in our plane-wave PAW DFT code. Each is under its method's name: the screened hybrid HSE06; DD-r²SCAN, which is r²SCAN with a share of 1/ε∞ = 0.086 of unscreened exact exchange; the middle-range hybrid HISS; or plain r²SCAN, whose gap is too narrow. The cell has 216 sites, on r²SCAN's lattice, with one mean-value k-point and smooth cutoffs centred on 480 eV (HSE06 and HISS) and 510 eV (DD-r²SCAN and r²SCAN). The defect's runs and the band edges take large frozen cores for As. Each charge's start came from a search of many sites, shapes and spins in r²SCAN and HSE06, on an earlier build. HSE06 relaxed those starts. To find two states that a downhill path joins, one charge's structure is then given the other charge and relaxed. Each method relaxed both states at those spins, and followed each along the line through the minima, with closed shells kept unpolarised. Lower electronic states were searched for at both minima's structures, and not at the other points. The points take a looser SCF tolerance than the default, which moved a test's energy by under 0.2 meV. Where the carrier leaves its orbital on the defect, the difference of the two curves is extended as a straight line. Levels have Kumagai and Oba's correction (Phys. Rev. B 89, 195205), and count from that method's own band edges. The ions beyond the cell are added, as a second vibration that a point charge displaces, to the relaxation energies, Huang–Rhys factors, light, barriers and cross-sections. Cross-sections follow Alkauskas, Yan and Van de Walle (Phys. Rev. B 90, 075202), on each method's anharmonic curves. All take HSE06's electron–phonon coupling with the bands within 26 meV of the edge, uncorrected for the cell's charge, and a point charge's Sommerfeld factor at HSE06's harmonic mean mass. That analysis is by our own code. There is no spin–orbit coupling, dispersion term, vibrational entropy or narrowing of the gap by vibrations.", "lab_check": {"result": "This kind missed most of the marks that were set before it was compared with measurements. Only its levels passed. The figures are HSE06's, mostly for Si, Ge and GaN, and no gate oxide or silicon nitride was checked.", "levels": "Passed in HSE06 and DD-r²SCAN, and missed in the other two. 55 of 57 were found, and missed by 0.13 eV on average (10% of the gap), and by up to 0.67. DD-r²SCAN's missed by 0.13, HISS's by 0.18 and r²SCAN's by 0.28. Differences within a host missed by 0.14 eV, which is 90% of their mean size, though those over 0.2 eV had the right sign in 93% of pairs. The only three in oxides (Ga₂O₃ and ZnO) were all about 0.4 eV too shallow (34 to 71% of their depth). HSE06's gaps of GaN and AlN are 8% too narrow, and the other hybrids' 5 to 16% too wide. Oxides' gaps may be further off.", "relaxation_energies": "Missed. 20 were too large by 0.17 eV on average (53% of the measured mean), as an offset and not a factor, and the other hybrids' were larger still. In GaN about 0.07 eV of that comes from how the measured ones are defined. Changes within a host were good to 28%, and those over 0.1 eV had the right sign in 96% of pairs. Ten phonon energies were 37% too low, largely as they leave out the ions beyond the cell.", "light": "Missed. All 16 energies were too low, by 0.45 eV on average (17%; DD-r²SCAN's missed by 12% and HISS's by 11%) and by up to 1.3 in ZnO, though changes over 0.2 eV within a host all had the right sign. Ten widths in GaN were within 11% on average, but their order was unreliable.", "cross_sections": "Missed badly. 30 of 44 got a value. The 16 that release under three times their relaxation energy were off by a median factor of 10, and by up to 10⁵. The other 14 were off by a median factor of about 6,000, and by up to 10¹⁰ or more, nearly all too low, as were all 7 at attractive centres.", "barriers": "Missed. The cross-sections' own had a value for only 11, which missed by 0.02 eV on average, or as much as their size. Of the 16 classical barriers on the curves, 8 were under 0.1 eV, and the rest were 0.12 to 2.3 eV. So a high barrier or a small cross-section here doesn't show that the real capture is slow."}, "known_error": "A random sample, of 69 levels of 25 defects, was repeated in HSE06 in a cell about twice as large, at one k-point. In gaps over 2 eV the levels moved by 0.3% of the gap on average, the relaxation energies by 1.5% of their mean and the barriers by 5% of theirs. In narrower gaps those were 1.3%, 7% and 27%, the last mostly in a few cases. Cross-sections typically moved under twofold, but at worst by over 10⁵ (in Ge). By the later, fuller set of those repeats, about one in nine distances between the minima, and one in seven Huang–Rhys factors, moved by 10% or more. Searching 26 crossings in all coordinates changed their barriers by about 20% of their mean, and lowered 5 by over 0.1 eV. In a small cell, VASP's HSE06 repeated 172 sums of the two relaxation energies to 0.3% of their mean in the wider gaps, and to 0.5% in the narrower. In one more it ended in another electronic state, and was 55% higher. A barrier that rests on an extended curve is rough. Searching 61 defects again, with three times the random moves, found a lower state at 7 of their 183 stable charges (4%).", "definitions": "Q is the mass-weighted distance along the straight line from the higher charge's minimum (x = 0) to the lower's (x = 1). A charge's relaxation energy is its energy at the other's structure above its own minimum. Its phonon energy is from the cell's curvature along Q about that minimum, and its Huang–Rhys factor counts the phonons in its relaxation. A barrier on the curves is the least classical energy at which the two states meet, with the carrier at its band's edge. Tunnelling or a crossing off the line can make a real activation energy far lower, and a repulsive centre's field adds to it. Marcus's is (released − λ)²/4λ, for the mean relaxation energy λ, where the two are within twofold. A capture is inverted if it releases more than the final charge's relaxation energy. Light's energies are vertical ones, between the level and that band's edge. They're given where they lie in the gap and both charges keep the carrier on the defect, and don't show that it glows. A width is at half height, for a Gaussian. It takes one vibration along the line for all those in the cell, and so is narrower than they would give wherever soft and stiff ones both take part. A cross-section is for direct capture by many phonons alone, into one final structure, and is the coefficient over √(3kT/m), with the density-of-states mass. It leaves out capture through excited or hydrogen-like states, other vibrations, Auger capture and light, so a real one can be far larger. The carrier is taken to be in its band, though many oxides trap holes by themselves. A host's atom between the sites, with an empty site beside it, has sometimes just swung aside by about 1 Å, with its bonds whole. A small v is a vacancy.", "notes_with_values_in_HSE06_unless_they_name_another_method": ["Some of these results are doubtful; see the notes after them."], "band_gap_eV": {"HSE06": 1.35, "DD-r²SCAN": 1.35, "HISS": 1.72, "r²SCAN": 0.96}, "level_above_valence_band_eV": {"HSE06": 0.93, "DD-r²SCAN": 0.91, "HISS": 1.1, "r²SCAN": 0.71}, "distance_between_the_minima_u½Å": {"HSE06": 11.48, "DD-r²SCAN": 11.58, "HISS": 11.52, "r²SCAN": 11.63}, "longest_move_of_an_atom_Å": {"HSE06": 1.12, "DD-r²SCAN": 1.15, "HISS": 1.16, "r²SCAN": 1.14}, "part_of_each_relaxation_energy_from_ions_beyond_the_cell_eV": 0.01, "states": [{"charge": 0, "net_spin_μB": 1, "structure_in_HSE06": "One Li lies between the sites, with 1 N at 1.97 Å, 3 As at 2.45 Å and 6 Ga at 2.68 to 2.82 Å. One N lies 0.59 Å from a 4-fold site of As, with 1 Li at 1.97 Å and 3 Ga at 1.98 Å. Those two atoms are 1.97 Å apart.", "relaxation_is_a_rough_one_from_an_extended_curve_in": "r²SCAN", "relaxation_energy_eV": {"HSE06": 0.75, "DD-r²SCAN": 0.71, "HISS": 0.86, "r²SCAN": 0.66}, "phonon_energy_meV": {"HSE06": 14, "DD-r²SCAN": 14, "HISS": 15, "r²SCAN": 14}, "Huang_Rhys_factor": {"HSE06": 53.0, "DD-r²SCAN": 48.0, "HISS": 56.0, "r²SCAN": 47.0}}, {"charge": -1, "net_spin_μB": 0, "structure_in_HSE06": "One Li lies between the sites, with 1 N at 1.87 Å, 3 As at 2.36 to 2.52 Å and 5 Ga at 2.72 to 2.93 Å. One N lies 0.76 Å from a 4-fold site of As, with 1 Li at 1.87 Å and 3 Ga at 1.92 to 1.94 Å. One Ga lies between the sites, with 1 N at 1.94 Å, 1 Ga at 2.49 Å, 2 As at 2.64 Å and 1 Li at 3.06 Å. A 4-fold site of Ga is empty, 2.78 Å from the Li, 2.59 Å from the N and 1.39 Å from the Ga.", "relaxation_is_a_rough_one_from_an_extended_curve_in": "HSE06, DD-r²SCAN, HISS and r²SCAN", "relaxation_energy_eV": {"HSE06": 0.82, "DD-r²SCAN": 0.85, "HISS": 0.95, "r²SCAN": 0.8}, "phonon_energy_meV": {"HSE06": 19, "DD-r²SCAN": 20, "HISS": 21, "r²SCAN": 19}, "Huang_Rhys_factor": {"HSE06": 43.0, "DD-r²SCAN": 43.0, "HISS": 45.0, "r²SCAN": 42.0}}], "electron_capture": {"reaction": "N_As–Li_i(0) + e⁻ → N_As–Li_i(-1)", "centre": "neutral", "energy_released_eV": {"HSE06": 0.42, "DD-r²SCAN": 0.44, "HISS": 0.62, "r²SCAN": 0.25}, "barrier_on_the_curves_eV": {"HSE06": 0.27, "DD-r²SCAN": 0.29, "HISS": 0.26, "r²SCAN": 0.31}, "Marcus's_barrier_eV": {"HSE06": 0.04, "DD-r²SCAN": 0.04, "HISS": 0.02, "r²SCAN": 0.08}, "absorbed_light_that_frees_the_carrier_eV": {"HSE06": 1.17, "DD-r²SCAN": 1.14, "HISS": 1.48}, "direct_multiphonon_cross_section_at_300_K_cm²": {"HSE06": 3.2e-18, "DD-r²SCAN": 1.7e-18, "HISS": 6.5e-18, "r²SCAN": 4.2e-19}, "its_range_among_the_hybrids_in_decades": 0.6, "in_HSE06": {"coupling_eV_per_u½Å": 0.026, "coupling_taken_at": "N_As–Li_i(-1)", "Sommerfeld_factor_at_300_K": 1.0, "coefficient_at_300_K_cm³_per_s": 1.5e-10, "cross_section_cm²": {"150 K": 2.1e-22, "450 K": 6.8e-17}, "its_activation_energy_near_300_K_eV": 0.24}}, "hole_capture": {"reaction": "N_As–Li_i(-1) + h⁺ → N_As–Li_i(0)", "centre": "attractive", "energy_released_eV": {"HSE06": 0.93, "DD-r²SCAN": 0.91, "HISS": 1.1, "r²SCAN": 0.71}, "barrier_rests_on_an_extended_curve_in": "HSE06, DD-r²SCAN, HISS and r²SCAN", "barrier_on_the_curves_eV": {"HSE06": 0.06, "DD-r²SCAN": 0.04, "HISS": 0.08, "r²SCAN": 0.0}, "Marcus's_barrier_eV": {"HSE06": 0.01, "DD-r²SCAN": 0.01, "HISS": 0.01, "r²SCAN": 0.0}, "emitted_light_eV": {"HSE06": 0.18, "DD-r²SCAN": 0.2, "HISS": 0.24}, "its_width_at_0_K_eV": {"HSE06": 0.14, "HISS": 0.16}, "doubts_on_the_cross_section": "In HSE06, DD-r²SCAN and HISS the curves cross close to the minimum at which the coupling was taken, where a coupling that is linear in the move vanishes, so the cross-section may be off tenfold or more, mostly by being too small.", "direct_multiphonon_cross_section_at_300_K_cm²": {"HSE06": 1.9e-14, "DD-r²SCAN": 2e-14, "HISS": 1e-14}, "its_range_among_the_hybrids_in_decades": 0.3, "in_HSE06": {"coupling_eV_per_u½Å": 0.048, "coupling_taken_at": "N_As–Li_i(-1)", "Sommerfeld_factor_at_300_K": 4.5, "coefficient_at_300_K_cm³_per_s": 2.9e-07, "cross_section_cm²": {"150 K": 1.5e-14, "450 K": 2e-14}, "its_activation_energy_near_300_K_eV": 0.01}}, "agreement_between_methods": {"the_level_lies": {"in the gap's upper half": "HSE06, DD-r²SCAN, HISS and r²SCAN"}, "the_lower_barrier_on_the_curves_is": {"the hole's": "HSE06, DD-r²SCAN, HISS and r²SCAN"}, "the_electron's_capture_is": {"not inverted": "HSE06, DD-r²SCAN, HISS and r²SCAN"}, "the_hole's_capture_is": {"inverted": "HSE06, DD-r²SCAN, HISS and r²SCAN"}, "range_of_λ_among_the_hybrids_as_percent_of_its_mean": 15}, "atoms_in_HSE06": {"orbital_that_takes_the_carrier": "By Löwdin's projections at x = 0.5 and one k-point, which can make like atoms differ, it has 30% on Ga7 (mostly p), 12% on N1 (mostly p) and 10% on Ga3 (mostly p), and 14% on the half of the atoms that is furthest from the defect.", "bonds_and_near_distances_that_change_most_Å_from_0_to_-1": ["Ga7–Ga3 3.622 → 2.488", "As3–Ga3 2.557 → 3.548", "Li1–Ga3 2.682 → 3.065", "As4–Ga3 2.502 → 2.636", "As5–Ga3 2.502 → 2.636", "Ga6–Li1 2.822 → 2.934"], "columns": "atom | place at x = 0, in Å from the defect's middle | move to x = 1, in Å | moments at x = 0 and 1, in μB | Bader charges likewise", "nearest_atoms": ["Li1 | -0.57 -0.57 0.57 | 0.11 -0.05 0.05 | 0.01 0.00 | 0.85 0.85", "N1 | 0.57 0.57 -0.57 | -0.29 0.03 -0.03 | 0.12 0.00 | -1.65 -1.69", "Ga1 | -0.33 -0.33 -2.09 | -0.18 -0.01 0.00 | 0.02 0.00 | 1.05 1.08", "Ga2 | -0.33 2.09 0.33 | -0.18 0.00 0.01 | 0.02 0.00 | 1.05 1.08", "Ga3 | 2.09 -0.32 0.32 | 0.11 0.79 -0.79 | 0.02 0.00 | 1.05 0.85", "As1 | -1.94 -1.94 -0.93 | -0.02 -0.06 0.06 | 0.00 0.00 | -0.96 -0.95", "As2 | -1.94 0.93 1.94 | -0.02 -0.06 0.06 | 0.00 0.00 | -0.96 -0.95", "As3 | 0.94 -1.94 1.94 | 0.11 0.03 -0.03 | 0.00 0.00 | -0.96 -0.89", "Ga4 | -0.52 -3.39 0.53 | 0.06 0.01 0.10 | 0.00 0.00 | 0.77 0.74", "Ga5 | -0.52 -0.53 3.39 | 0.06 -0.10 -0.01 | 0.00 0.00 | 0.77 0.74", "Ga6 | -3.39 -0.53 0.53 | 0.00 -0.02 0.02 | 0.00 0.00 | 0.77 0.77", "Ga7 | 2.25 2.24 -2.24 | 0.39 -0.04 0.04 | 0.33 0.00 | 0.63 0.58", "As4 | 3.66 0.91 1.83 | -0.07 0.00 -0.10 | 0.00 0.00 | -0.82 -0.79", "As5 | 3.66 -1.83 -0.91 | -0.07 0.10 0.00 | 0.00 0.00 | -0.82 -0.79", "As6 | 3.74 0.94 -3.74 | 0.14 -0.02 -0.11 | 0.06 0.00 | -0.81 -0.83", "As7 | 3.74 3.74 -0.94 | 0.14 0.11 0.02 | 0.06 0.00 | -0.81 -0.83"]}, "curves_in_HSE06": {"columns": "x | Q in u½Å | the cell's energy in eV above its own minimum, of N_As–Li_i(0) | of N_As–Li_i(-1). Brackets mark a point that the curve leaves out, as one charge's electrons are changing their state there or before it, and a dash one that wasn't obtained.", "points": ["-0.65 | -7.43 | 2.654 | (3.369)", "-0.51 | -5.88 | 1.446 | (2.178)", "-0.37 | -4.22 | 0.640 | (1.390)", "-0.24 | -2.76 | 0.238 | (1.000)", "0.00 | 0.00 | 0.000 | (0.757)", "0.10 | 1.15 | 0.026 | (0.760)", "0.20 | 2.30 | 0.089 | 0.778", "0.30 | 3.44 | 0.164 | 0.776", "0.40 | 4.59 | 0.236 | 0.732", "0.50 | 5.74 | 0.294 | 0.636", "0.60 | 6.89 | 0.342 | 0.496", "0.70 | 8.04 | 0.394 | 0.332", "0.80 | 9.18 | 0.466 | 0.172", "0.90 | 10.33 | 0.576 | 0.049", "1.00 | 11.48 | 0.735 | 0.000", "1.17 | 13.48 | (1.077) | 0.207", "1.29 | 14.79 | – | 0.639", "1.41 | 16.16 | – | 1.442", "1.52 | 17.45 | – | 2.650"]}, "host_crystal": {"primitive_cell_Å": ["2.8340 -2.8341 0.0000", "-2.8340 0.0000 -2.8340", "2.8340 2.8341 0.0000"], "supercell_matrix": [[3, 6, 3], [3, 0, 3], [3, 0, -3]], "nearest_image_Å": 17, "means_over_directions_in_r²SCAN": {"optical_permittivity": 11.67, "static_permittivity": 13.6, "mean_longitudinal_optical_phonon_meV": 36}, "masses_of_one_band_and_valley_in_HSE06": {"electron": {"density_of_states": 0.061, "harmonic_mean": 0.061}, "hole": {"density_of_states": 0.58, "harmonic_mean": 0.13}}}, "notes_on_the_results": {"notes_with_values_in_HSE06_unless_they_name_another_method": ["This N_As–Li_i(0) lies 0.08 eV above the lowest that was found at that charge, though at one k-point that may only reflect how it's turned. The level between the two charges' lowest states is at 1.02 eV from the valence band's edge.", "N_As–Li_i(0) is never the lowest charge (a negative U), by at least 0.16 eV: +1 and -1 are equal at 1.18 eV from the valence band's edge.", "In the search for starts this pair at 0 lay above its separated parts at every Fermi level, so there it isn't bound, and would last only while they can't move.", "In HSE06, DD-r²SCAN, HISS and r²SCAN an atom moves by over 0.6 Å, so one straight vibration describes the change only roughly.", "In DD-r²SCAN the carrier changes its orbital on the defect between the minima. The curves keep to one orbital, so barriers beyond that change are less sure.", "In this host bonds that should be equal can come out slightly unequal. "]}, "run_times": ["HSE06 relaxation and search for lower electronic states in our DFT code, 3 runs (217 atoms): 54 to 74 s each on one H100.", "HSE06 in our DFT code: both charges' relaxations, the points of both curves, and the searches for lower electronic states (217 atoms): 561 s on one H100.", "HSE06 relaxation of the perfect supercell, and band edges in the primitive cell, in our DFT code (216 atoms): 14 s on one H200.", "HSE06 electron–phonon couplings with the band edges in our DFT code (217 atoms): 486 s on one H100.", "DD-r²SCAN in our DFT code: both charges' relaxations, the points of both curves, and the searches for lower electronic states (217 atoms): 654 s on one H100.", "DD-r²SCAN relaxation of the perfect supercell, and band edges in the primitive cell, in our DFT code (216 atoms): 17 s on one H100.", "HISS in our DFT code: both charges' relaxations, the points of both curves, and the searches for lower electronic states (217 atoms): 683 s on one H100.", "HISS relaxation of the perfect supercell, and band edges in the primitive cell, in our DFT code (216 atoms): 37 s on one H100.", "r²SCAN in our DFT code: both charges' relaxations, the points of both curves, and the searches for lower electronic states (217 atoms): 4,109 s on 32 vCPUs (Intel Xeon 6975P-C).", "r²SCAN relaxation of the perfect supercell, and band edges in the primitive cell, in our DFT code (216 atoms): 69 s on 32 vCPUs (AMD EPYC 9755)."]}